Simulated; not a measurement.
{"material": "monolayer ZrSe₃ on In(001)", "family": "contacts to monolayer semiconductors", "design": {"channel": "ZrSe3", "contact": "In", "face": "(001)"}, "system": "monolayer ZrSe₃ on In(001)", "channel": "ZrSe₃", "contact": "In", "contact_structure": "body-centred tetragonal", "contact_face": "(001)", "method": "One unstrained sheet on a slab of the contact, relaxed in r²SCAN+rVV10 by our DFT code, with 0.1 eV of Gaussian smearing, from a structure that the learned potential PET-MAD had chosen and relaxed. The Fermi level and the electrostatic potential are from r²SCAN+rVV10 single points in our DFT code. The work of separation is from r²SCAN+rVV10 single points on the whole and its two parts, in our DFT code. The free sheet's HSE06 band edges, from our DFT code, with corrections for spin–orbit coupling and the k-mesh from r²SCAN+rVV10 in VASP 6.6.1 (our patched build), are placed by the electrostatic potential at the sheet's innermost atoms. The values are the cells' weighted mean. The sheet can shift the work function even of this contact's underside, so that is taken from a single point on each bare slab, with the contact's atoms left in place, in r²SCAN+rVV10 in our DFT code. The change in the vacuum level is counted from that bare underside too, so it includes any change that the sheet makes by moving the contact's top atoms.", "check_against_measurements": {"summary": "Against published spectra of 18 monolayers on clean conductors (such as those of Bruix et al.), hole barriers were 0.20 eV off (root mean square, and 0.64 at worst), and the change from one channel to another 0.13 eV off, while three monolayer transistors' electron barriers (Xing et al. and Liu et al.) were 0.16 to 0.63 eV under the calculated ones. The change from one contact to another is much less sure: in those spectra it was 0.23 eV off, no better than predicting no change (0.20), and in devices, mostly of thicker flakes that were calculated as one sheet, it was 0.34 eV off against 0.42, a gain that rests on one laboratory's series, with only 5 of 14 large calculated changes measured at half their size or more. One more measured contact gave no result, as its relaxation didn't settle. A later comparison, with one spectrum each of MoSSe, WSSe, PtTe₂, phosphorene, arsenene and PbI₂ (such as that of Sakano et al.), was worse: their hole barriers were 0.38 eV off (0.73 for phosphorene), and a change of channel 0.41 eV, against 0.73 for predicting none. Beyond those, only the dichalcogenides of Mo and W, PtSe₂, InSe and GaSe were compared. The other properties, the metallic compounds and most of the other contacts weren't.", "properties": {"electron barrier": {"bar": "missed, with an error of 0.23 eV in a change of contact in spectra, against 0.20 for predicting no change, though it met the bar in devices and, over all the spectra, for a change of channel", "least_change_taken_as_resolved": "0.45 eV"}, "hole barrier": {"bar": "missed, with an error of 0.23 eV in a change of contact in spectra, against 0.20 for predicting no change, though it met the bar in devices and, over all the spectra, for a change of channel", "least_change_taken_as_resolved": "0.45 eV"}}, "failed": {"a barrier's change between two contacts, against spectra": "an error in a change of 0.23 eV, against a bar of 0.40 and 0.20 for predicting no change, though it beat that against devices"}}, "limits": "This is an ideal, clean and static contact to an undoped sheet, unlike a metal that is evaporated straight onto one. The free sheet's edges are moved rigidly, which leaves out the contact's screening of the gap and the mixing of their states. Barriers read from transistors can be far lower. Only pure Fe, Co and Ni have spin, and no charge density wave is looked for, though a contact's free top layer can relax into one. A thin slab's work function and the change in its vacuum level swing with its thickness, and the sheet can settle differently on each slab. Here the two slabs' changes are 0.03 eV apart (0.8% of the work function).", "caution": "Some of these results are doubtful; see the notes after them.", "definitions": "The electron barrier is the sheet's conduction edge less the Fermi level, and the hole barrier the Fermi level less its valence edge. The spacing is between the two facing planes of atoms. The work of separation parts the two without letting either relax.", "free_sheet": {"structure": "ZrSe₃ type", "lattice_A": [3.761, 5.448], "ionisation_energy_eV": 5.752, "electron_affinity_eV": 4.528}, "values": {"electron_barrier_eV": 0.496, "hole_barrier_eV": 0.728, "work_function_of_slab_underside_eV": 3.977, "vacuum_level_change_on_adding_sheet_eV": 1.11, "rigid_work_of_separation_J_per_m2": 0.924, "spacing_between_outer_planes_A": 2.898}, "cells": [{"contact_thickness": "4 planes", "contact_strains": [0.033, -0.0375], "area_A2": 61.47, "weight": 0.5, "values": {"electron_barrier_eV": 0.515, "hole_barrier_eV": 0.709, "work_function_of_slab_underside_eV": 4.011, "vacuum_level_change_on_adding_sheet_eV": 1.093, "rigid_work_of_separation_J_per_m2": 0.874, "spacing_between_outer_planes_A": 2.927}, "largest_force_eV_per_A": 0.035, "structure_from_learned_potential": {"cell_A": [[3.761, 5.448, 0.0], [-7.522, 5.448, 0.0], [0.0, 0.0, 30.678]], "symbols": ["Zr", "Zr", "Se", "Se", "Se", "Se", "Se", "Se", "Zr", "Zr", "Se", "Se", "Se", "Se", "Se", "Se", "Zr", "Zr", "Se", "Se", "Se", "Se", "Se", "Se", "In", "In", "In", "In", "In", "In", "In", "In", "In", "In", "In", "In", "In", "In", "In", "In", "In", "In", "In", "In", "In", "In", "In", "In"], "positions_A": [[-8.126, 12.682, 22.039], [-6.236, 15.406, 19.0], [-8.138, 14.009, 17.455], [-6.243, 13.847, 23.675], [-8.111, 16.7, 17.46], [-6.244, 16.95, 23.661], [-8.104, 15.399, 21.008], [-6.257, 18.135, 20.066], [-4.366, 7.234, 22.043], [-2.468, 9.942, 19.046], [-4.386, 8.697, 17.446], [-2.482, 8.406, 23.678], [-4.341, 11.237, 17.449], [-2.484, 11.494, 23.659], [-4.372, 9.959, 21.006], [-2.477, 12.68, 20.06], [-4.361, 12.677, 22.037], [-2.507, 15.426, 19.026], [-4.362, 14.006, 17.5], [-2.489, 13.846, 23.678], [-4.362, 16.878, 17.507], [-2.484, 16.944, 23.655], [-4.374, 15.412, 21.007], [-2.477, 18.135, 20.059], [-3.268, 6.108, 14.613], [-0.618, 4.509, 14.988], [2.021, 2.908, 14.552], [-5.166, 3.356, 14.629], [-2.476, 1.762, 14.348], [0.237, 0.187, 14.604], [-0.94, 6.81, 11.969], [1.567, 4.994, 11.969], [-3.448, 8.626, 11.969], [-2.821, 4.086, 11.969], [-0.313, 2.27, 11.969], [-5.328, 5.902, 11.969], [1.254, 7.264, 9.499], [3.761, 5.448, 9.499], [-1.254, 9.08, 9.499], [-0.627, 4.54, 9.499], [1.88, 2.724, 9.499], [-3.134, 6.356, 9.499], [-0.313, 2.27, 7.0], [-5.328, 5.902, 7.0], [-2.821, 4.086, 7.0], [1.567, 4.994, 7.0], [-3.448, 8.626, 7.0], [-0.94, 6.81, 7.0]]}, "structure_after_dft": {"cell_A": [[3.761, 5.448, 0.0], [-7.522, 5.448, 0.0], [0.0, 0.0, 30.678]], "symbols": ["Zr", "Zr", "Se", "Se", "Se", "Se", "Se", "Se", "Zr", "Zr", "Se", "Se", "Se", "Se", "Se", "Se", "Zr", "Zr", "Se", "Se", "Se", "Se", "Se", "Se", "In", "In", "In", "In", "In", "In", "In", "In", "In", "In", "In", "In", "In", "In", "In", "In", "In", "In", "In", "In", "In", "In", "In", "In"], "positions_A": [[-8.126, 12.689, 22.045], [-6.236, 15.41, 19.052], [-8.134, 14.093, 17.502], [-6.246, 13.864, 23.671], [-8.112, 16.722, 17.496], [-6.242, 16.96, 23.674], [-8.123, 15.411, 21.046], [-6.246, 18.138, 20.074], [-4.364, 7.238, 22.046], [-2.487, 9.968, 19.055], [-4.374, 8.646, 17.5], [-2.486, 8.416, 23.674], [-4.357, 11.313, 17.504], [-2.482, 11.509, 23.675], [-4.369, 9.965, 21.047], [-2.48, 12.686, 20.076], [-4.364, 12.684, 22.045], [-2.487, 15.412, 19.046], [-4.369, 14.033, 17.529], [-2.486, 13.862, 23.672], [-4.36, 16.777, 17.53], [-2.483, 16.96, 23.674], [-4.362, 15.41, 21.048], [-2.485, 18.135, 20.074], [-3.302, 6.084, 14.534], [-0.6, 4.515, 14.881], [2.102, 2.95, 14.552], [-5.208, 3.352, 14.615], [-2.486, 1.802, 14.299], [0.232, 0.234, 14.618], [-0.94, 6.81, 11.908], [1.567, 4.994, 11.908], [-3.448, 8.626, 11.908], [-2.821, 4.086, 11.908], [-0.313, 2.27, 11.908], [-5.328, 5.902, 11.908], [1.254, 7.264, 9.491], [3.761, 5.448, 9.491], [-1.254, 9.08, 9.491], [-0.627, 4.54, 9.491], [1.88, 2.724, 9.491], [-3.134, 6.356, 9.491], [-0.313, 2.27, 7.028], [-5.328, 5.902, 7.028], [-2.821, 4.086, 7.028], [1.567, 4.994, 7.028], [-3.448, 8.626, 7.028], [-0.94, 6.81, 7.028]]}}, {"contact_thickness": "5 planes", "contact_strains": [0.033, -0.0375], "area_A2": 61.47, "weight": 0.5, "values": {"electron_barrier_eV": 0.476, "hole_barrier_eV": 0.748, "work_function_of_slab_underside_eV": 3.944, "vacuum_level_change_on_adding_sheet_eV": 1.126, "rigid_work_of_separation_J_per_m2": 0.975, "spacing_between_outer_planes_A": 2.869}, "largest_force_eV_per_A": 0.012, "structure_from_learned_potential": {"cell_A": [[3.761, 5.448, 0.0], [-7.522, 5.448, 0.0], [0.0, 0.0, 33.198]], "symbols": ["Zr", "Zr", "Se", "Se", "Se", "Se", "Se", "Se", "Zr", "Zr", "Se", "Se", "Se", "Se", "Se", "Se", "Zr", "Zr", "Se", "Se", "Se", "Se", "Se", "Se", "In", "In", "In", "In", "In", "In", "In", "In", "In", "In", "In", "In", "In", "In", "In", "In", "In", "In", "In", "In", "In", "In", "In", "In", "In", "In", "In", "In", "In", "In"], "positions_A": [[-4.974, 11.79, 24.558], [-3.08, 14.5, 21.56], [-4.994, 13.253, 19.961], [-3.092, 12.96, 26.196], [-4.95, 15.799, 19.961], [-3.092, 16.048, 26.173], [-4.983, 14.516, 23.52], [-3.085, 17.236, 22.575], [-1.208, 6.336, 24.552], [0.645, 9.085, 21.534], [-1.211, 7.659, 20.014], [0.665, 7.504, 26.198], [-1.212, 10.536, 20.021], [0.669, 10.601, 26.168], [-1.218, 9.069, 23.521], [0.676, 11.793, 22.574], [-1.212, 11.79, 24.554], [0.678, 14.51, 21.515], [-1.227, 13.124, 19.968], [0.672, 12.952, 26.193], [-1.198, 15.802, 19.975], [0.672, 16.057, 26.176], [-1.192, 14.505, 23.523], [0.657, 17.242, 22.581], [-3.124, 6.344, 16.84], [-0.467, 4.708, 17.105], [1.741, 2.516, 17.135], [-4.98, 3.613, 17.5], [-2.384, 1.948, 17.046], [-0.083, -0.211, 17.11], [-0.94, 6.81, 14.498], [1.567, 4.994, 14.498], [-3.448, 8.626, 14.498], [-2.821, 4.086, 14.498], [-0.313, 2.27, 14.498], [-5.328, 5.902, 14.498], [1.254, 7.264, 11.99], [3.761, 5.448, 11.99], [-1.254, 9.08, 11.99], [-0.627, 4.54, 11.99], [1.88, 2.724, 11.99], [-3.134, 6.356, 11.99], [-0.313, 2.27, 9.498], [-5.328, 5.902, 9.498], [-2.821, 4.086, 9.498], [1.567, 4.994, 9.498], [-3.448, 8.626, 9.498], [-0.94, 6.81, 9.498], [1.88, 2.724, 7.0], [-3.134, 6.356, 7.0], [-0.627, 4.54, 7.0], [3.761, 5.448, 7.0], [-1.254, 9.08, 7.0], [1.254, 7.264, 7.0]]}, "structure_after_dft": {"cell_A": [[3.761, 5.448, 0.0], [-7.522, 5.448, 0.0], [0.0, 0.0, 33.198]], "symbols": ["Zr", "Zr", "Se", "Se", "Se", "Se", "Se", "Se", "Zr", "Zr", "Se", "Se", "Se", "Se", "Se", "Se", "Zr", "Zr", "Se", "Se", "Se", "Se", "Se", "Se", "In", "In", "In", "In", "In", "In", "In", "In", "In", "In", "In", "In", "In", "In", "In", "In", "In", "In", "In", "In", "In", "In", "In", "In", "In", "In", "In", "In", "In", "In"], "positions_A": [[-4.976, 11.785, 24.513], [-3.086, 14.499, 21.535], [-4.987, 13.249, 19.955], [-3.097, 12.964, 26.141], [-4.968, 15.81, 19.97], [-3.092, 16.054, 26.142], [-4.983, 14.511, 23.512], [-3.088, 17.229, 22.544], [-1.21, 6.336, 24.514], [0.645, 9.073, 21.52], [-1.218, 7.648, 20.03], [0.665, 7.51, 26.145], [-1.208, 10.51, 20.031], [0.669, 10.608, 26.138], [-1.219, 9.064, 23.522], [0.67, 11.786, 22.55], [-1.216, 11.786, 24.515], [0.681, 14.504, 21.505], [-1.217, 13.137, 19.983], [0.667, 12.959, 26.142], [-1.206, 15.789, 19.963], [0.667, 16.061, 26.144], [-1.2, 14.503, 23.514], [0.657, 17.235, 22.547], [-3.113, 6.339, 16.806], [-0.416, 4.748, 17.103], [1.705, 2.45, 17.137], [-4.982, 3.604, 17.518], [-2.333, 2.017, 17.055], [-0.133, -0.279, 17.101], [-0.94, 6.81, 14.457], [1.567, 4.994, 14.457], [-3.448, 8.626, 14.457], [-2.821, 4.086, 14.457], [-0.313, 2.27, 14.457], [-5.328, 5.902, 14.457], [1.254, 7.264, 11.982], [3.761, 5.448, 11.982], [-1.254, 9.08, 11.982], [-0.627, 4.54, 11.982], [1.88, 2.724, 11.982], [-3.134, 6.356, 11.982], [-0.313, 2.27, 9.55], [-5.328, 5.902, 9.55], [-2.821, 4.086, 9.55], [1.567, 4.994, 9.55], [-3.448, 8.626, 9.55], [-0.94, 6.81, 9.55], [1.88, 2.724, 7.08], [-3.134, 6.356, 7.08], [-0.627, 4.54, 7.08], [3.761, 5.448, 7.08], [-1.254, 9.08, 7.08], [1.254, 7.264, 7.08]]}}], "notes_on_the_results": {"notes": ["a bond in the sheet has changed by over 10%, so the barriers only say where the free sheet's edges would lie"]}, "run_times": ["starting structure from the learned potential PET-MAD, 2 runs (48 to 54 atoms): 27 to 35 s each on 16 vCPUs (AMD EPYC).", "r²SCAN+rVV10 relaxation in our DFT code, 2 runs (48 to 54 atoms): 215 to 244 s each on 16 vCPUs (AMD EPYC).", "r²SCAN+rVV10 single point in our DFT code, 2 runs (48 to 54 atoms): 116 to 210 s each on 16 vCPUs (AMD EPYC).", "r²SCAN+rVV10 single points on the whole and its two parts in our DFT code, 2 runs (48 to 54 atoms): 188 to 264 s each on 16 vCPUs (AMD EPYC, Intel Xeon).", "single point in r²SCAN+rVV10, in our DFT code, 2 runs (24 to 30 atoms): 64 to 105 s each on 8 vCPUs (AMD EPYC, Intel Xeon)."]}